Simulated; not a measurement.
{"formula": "YRu2Si2", "space_group": "I4/mmm", "property": "surface energy and work function", "of": {"face": "(0 0 1)", "termination": "half a plane of Y, with Si at 1.27 Å beneath it as cut"}, "method": {"name": "r²SCAN on a slab", "program": "dft", "known_error": "In our r²SCAN tests, work functions were 0.2 eV too low on average and up to 0.7 (37 faces of 16 crystals), and five elements' mean surface energies within 21% of measurement; compounds' are untested."}, "notes": ["The surface stress is rough: in our test on one face of a metal, it went from 0.8 to 1.9 N/m with the mesh and the thickness.", "The cut leaves half of one plane on each side, and a face that ends in a whole plane can have very different values.", "The cut breaks 23.0 Y–Ru (3.17 Å), 23.0 Y–Si (3.21 Å) and 5.8 Si–Si (2.54 Å) bonds per nm², for the two new faces together.", "The slab is bare and stoichiometric. A learned potential (PET-OMat) chose its cut and starting positions, from which r²SCAN relaxed it. A reconstruction may have been missed, and no other thickness was tried."], "values": {"surface_energy_J_per_m2": 1.63, "work_function_eV": 2.39, "tensile_surface_stress_averaged_over_directions_N_per_m": -0.2, "outer_atoms_move_out_from_slab_middle_A": {"Y": -0.44}}, "structure": {"cell": {"a": 4.166, "c": 9.533}, "sites": [["Y", "2a", 0, 0, 0], ["Ru", "4d", 0, 0.5, 0.25], ["Si", "4e", 0, 0, 0.367]], "relaxed_in": "r²SCAN", "starting_structure": "a calculated one from the Materials Project", "slab": {"atoms": 30, "thickness_A": 14.3, "surface_cell": {"a": 5.89, "b": 5.89, "gamma": 90.0}}}, "ground_state": {"method": "r²SCAN", "program": "dft", "energy_above_hull_meV_per_atom": 0, "magnetic_order": "none"}, "notes_on_the_results": {"notes": ["Another cut of this face gives 1.69 J/m², as the mean of its two sides."]}, "run_times": {"this_property": ["The learned potential PET-OMat, first guess at the structure, which DFT may not use (5 atoms): 10 s on 4 vCPUs (Intel Xeon).", "The learned potential PET-OMat, screening and relaxations of candidate slabs, 3 runs (at most 112 atoms): from 28 s (1 face) to 3.1 min (12 faces) on 16 vCPUs (AMD EPYC), summing to 4.2 min.", "r²SCAN relaxation in a fixed cell, 4 runs (cell with vacuum): from 10 s (15 atoms, 81 k-points, 5 steps) to 49 s (30 atoms, 45 k-points, 5 steps) on 16 vCPUs (AMD EPYC), summing to 1.9 min.", "r²SCAN single point, 4 runs: from 25 s (15 atoms, 169 k-points, cell with vacuum) to 51 s (5 atoms, 2,366 k-points) on 4 vCPUs (AMD EPYC), summing to 2.3 min.", "r²SCAN single point, 4 runs: from 18 s (10 atoms, 1,400 k-points) to 43 s (30 atoms, 91 k-points, cell with vacuum) on 16 vCPUs (AMD EPYC), summing to 2.0 min.", "Together these used 2.3 vCPU-hours.", "These runs were for 4 cuts of its faces together."]}}